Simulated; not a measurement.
{"material": "amorphous Ta₅₀Bi₃₀Al₁₂Nb₈ oxide", "nominal_atomic_percent": {"Al": 3.9, "Bi": 9.74, "Nb": 2.6, "O": 67.53, "Ta": 16.23}, "how_its_cells_were_made": "The learned potential PET-MAD-S 1.6 cooled 6 melts of about 98 atoms (starting temperature 4000 to 4500 K) at 88 to 99 K/ps, with its pressure corrected to DFT's, to 45% of their starting temperature, and then to 300 K in a few ps. VASP, in r²SCAN+rVV10 without spin, then relaxed each glass's atoms and volume at 0 K. Springs kept the hot anions from pairing. So fast a quench leaves more disorder than a real glass has, and the composition may really crystallise or unmix.", "cell": "Number 1 of 6. One cell's values scatter about the glass's.", "atoms_in_the_cell": {"Al": 4, "Bi": 9, "Nb": 3, "O": 67, "Ta": 16}, "structure": {"method": "A learned potential's quench, last relaxed in r²SCAN+rVV10 by our DFT code.", "cubic_cell_side_angstrom": 11.397, "positions_angstrom": {"Al": [[9.94, 10.73, 11.17], [7.1, 4.56, 6.89], [9.69, 5.23, 5.51], [7.6, 5.37, 0.73]], "Bi": [[8.19, 1.36, 4.21], [4.41, 2.58, 5.57], [5.47, 8.11, 1.91], [2.46, 0.67, 1.23], [2.95, 5.75, 3.53], [10.2, 2.88, 7.68], [7.43, 1.84, 11.16], [10.26, 6.4, 2.56], [3.93, 0.16, 9.04]], "Nb": [[1.62, 8.46, 1.2], [7.91, 9.49, 8.85], [1.43, 0.78, 4.7]], "O": [[6.17, 5.11, 8.23], [0.96, 4.53, 2.54], [4.01, 10.19, 2.8], [6.9, 3.15, 3.32], [6.45, 9.4, 3.55], [0.6, 4.26, 7.89], [2.53, 6.04, 1.08], [2.3, 8.33, 6.03], [8.86, 10.52, 4.46], [11.2, 7.73, 0.65], [7.47, 5.95, 10.51], [7.16, 0.22, 2.73], [1.83, 8.02, 2.99], [4.85, 1.5, 3.07], [6.89, 6.23, 2.19], [10.41, 6.79, 5.63], [1.25, 10.21, 1.33], [2.71, 3.8, 4.66], [3.45, 3.35, 1.34], [1.32, 1.39, 3.0], [8.86, 4.7, 6.97], [7.17, 9.16, 1.09], [4.56, 10.04, 5.3], [10.93, 4.01, 5.37], [1.73, 10.36, 4.37], [5.08, 6.45, 11.28], [9.54, 3.08, 9.7], [1.62, 7.7, 10.42], [4.07, 6.86, 9.01], [9.52, 2.51, 1.08], [2.14, 11.25, 7.96], [5.42, 1.61, 0.47], [6.44, 5.37, 5.45], [1.27, 2.14, 6.19], [0.18, 7.45, 8.27], [3.41, 2.19, 9.46], [8.57, 0.71, 6.67], [8.76, 5.21, 4.02], [10.92, 0.57, 5.17], [4.23, 7.54, 3.95], [9.26, 5.44, 1.12], [9.05, 8.11, 2.94], [10.81, 11.35, 7.84], [2.64, 4.82, 10.24], [9.22, 8.09, 9.82], [3.33, 0.93, 5.01], [8.5, 10.71, 10.18], [2.16, 11.36, 10.51], [6.59, 8.12, 8.92], [3.42, 8.42, 0.47], [0.76, 2.13, 9.13], [11.21, 9.83, 10.14], [6.36, 0.7, 5.23], [8.88, 9.4, 7.33], [0.18, 4.48, 11.19], [11.19, 9.26, 5.96], [3.06, 3.88, 7.29], [1.2, 2.33, 0.49], [1.49, 5.98, 5.65], [9.56, 10.54, 1.43], [10.81, 0.77, 10.74], [6.64, 10.73, 8.18], [6.97, 1.91, 9.08], [4.83, 1.24, 7.33], [6.72, 3.79, 0.74], [4.93, 4.66, 3.06], [6.93, 2.88, 6.52]], "Ta": [[6.82, 5.0, 3.69], [1.7, 4.23, 0.93], [11.02, 7.96, 10.07], [6.78, 1.15, 7.39], [2.24, 3.49, 8.92], [5.41, 11.03, 3.81], [0.73, 0.17, 9.18], [8.26, 9.73, 2.54], [10.7, 2.71, 11.17], [1.34, 4.04, 5.99], [3.25, 6.72, 10.68], [6.01, 6.45, 9.49], [0.53, 7.57, 6.42], [3.16, 9.07, 4.53], [9.92, 10.67, 6.11], [5.22, 2.9, 1.87]]}}, "density": {"method": "The volume that VASP's r²SCAN+rVV10 gave after the learned potential's quench.", "known_error": "It was 4% from the measured density (root mean square) in 45 oxide glasses and dense films.", "g_per_cm3": 6.99}, "thermal_conductivity": {"method": "Calculated by the harmonic theory of Allen and Feldman, in r²SCAN+rVV10 without spin, by our plane-wave PAW DFT code. That relaxed the cell's atoms again at its volume, to 0.003 eV/Å, and found its force constants by perturbation theory, at 500 eV and Γ. They were interpolated to 4×4×4 wavevectors, with the long-ranged forces of the Born charges. A mode's diffusivity sums its couplings to the others by the heat flux, and we gave that sum's delta function a Gaussian's standard deviation of 1.1 meV, which is four spacings of the lower half of the modes. The modes have Bose–Einstein statistics, and the structure is frozen at every temperature. Anharmonicity, the long free paths of sound waves, any electrons' heat and a film's interfaces are left out.", "known_error": "It usually reads low, and it failed its check on films. For about 55 bulk oxide glasses at room temperature, it gave a median 0.8 of the measured value, and 0.65 to 1.1 for eight in ten. About a quarter of those were measured as diffusivities, which we multiplied by our own heat capacities. For 19 oxide and nitride films the median was 0.8 too, but that range was 0.5 to 1.6, and it predicted the changes between one laboratory's films no better than assuming none. In–Zn and In–Ga–Zn oxides read 0.45 to 0.75, and no oxide of Hf or Zr could be checked. Other temperatures are nearly unchecked, and the cold values can be much lower still, as Si₃N₄'s was at 100 K.", "cautions": ["Some of these results are doubtful; see the notes after them."], "at_300_k_w_per_m_k": 0.59, "along_x_y_and_z_at_300_k_w_per_m_k": [0.618, 0.594, 0.558], "by_temperature_w_per_m_k": {"100 K": 0.322, "150 K": 0.423, "200 K": 0.496, "250 K": 0.55, "300 K": 0.59, "400 K": 0.641, "500 K": 0.671, "600 K": 0.69}, "notes_on_the_results": {"cautions": ["In this cell, some interpolated modes away from Γ are imaginary, and are left out."]}}, "dielectric_response": {"method": "Perturbation theory in r²SCAN+rVV10 by our DFT code, on a shifted 2×2×2 mesh, with the ions' part from the harmonic modes at Γ. One soft mode can dominate that part in a cell.", "known_error": "These weren't themselves checked against measurements. In 356 oxide cells both constants were a median 2% above those of a method in VASP, whose static constant erred by about 25% against measured oxides. That one was 1.6 to 1.8 times too high for five of nine films with much La or Zr, and only 0.4 to 0.6 of the four highest measured constants, those of Nb₂O₅, SrTa₂O₆, LaLuO₃ and a bismuth borate.", "electronic_dielectric_constant": 4.23, "static_dielectric_constant": 24.4, "mean_born_charges_e": {"Al": 3.18, "Bi": 4.3, "Nb": 5.65, "O": -2.42, "Ta": 5.84}}, "run_times": ["r²SCAN+rVV10 relaxation, perturbation theory with a field and Allen–Feldman sums in our DFT code (99 atoms): 674 s on 16 vCPUs (AMD EPYC)."]}